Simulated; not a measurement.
{"material": "amorphous Si₁O₁.₄₅N₀.₃₆ on monolayer MoS₂", "family": "amorphous insulators on monolayer channels", "design": {"channel": "MoS2", "host": "Si", "guest": "Si", "share": 0.3, "nitrogen": 0.2}, "what": "one periodic stack of amorphous Si₁O₁.₄₅N₀.₃₆ and monolayer MoS₂, with two interfaces", "formula": "Mo12H8N18O71S24Si47", "method": "A stack is periodic, with one perfect trigonal prismatic sheet of 12 formula units between the two faces of a film of the insulator. The film was melted and quenched alone by the learned potential PET-MAD, with every mass set to 25 u, and four hydrogens on each face, which extra anions balance (two H₂O in an oxide). Restraints kept it within 21 Å, the anions apart, and each hydrogen on an anion near its face. That potential, with D3's dispersion, laid the sheet on the film and set the stack's height. Then r²SCAN+rVV10 relaxed its atoms for up to about eight steps at Γ, and r²SCAN at one other k-point lined up the sheet and the film's middle by the potentials at their atoms. The insulator's edges are medians over 6 cells of the glass alone, which PET-MAD quenched and r²SCAN relaxed. They are from PBE0 with 1/ε∞ of exact exchange, in one snapshot of PET-MAD's zero-point and 300 K vibrations. The sheet is cut from the 2H crystal, as r²SCAN+rVV10 relaxes that. Its edges are the free sheet's in HSE06, each moved as spin–orbit coupling moves r²SCAN's. The code is our DFT code, but for the crystal, the spin–orbit shifts and the glass's ε∞, which are VASP's.", "check_against_measurements": {"summary": "This method failed its check, against 20 barriers for holes by photoemission on MoS₂ and WS₂ of one or more layers. A change of insulator was 1.31 eV off (root mean square), where 0.5 was allowed and predicting no change gives 1.28. The values were 1.0 eV off, and the worst, one each of TiO₂ and ZnO, 2.5 eV. Three changes of channel on silica were 0.95 eV off, against 0.57. Six conduction edges by internal photoemission were from 0.4 eV too low to 1.4 eV too high. These figures are from before hydrogen was tethered to the anions in the melt. The channel's gap, which the barrier for electrons subtracts, is unchecked, as are the density, the permittivity and the bonds.", "properties": {}}, "caveats": ["The barriers rest on the dipoles of the film's faces, which the potential and the assumed amount of hydrogen set, and the standard errors leave that out. The potential feels no long-range field, and nothing keeps a film unpolarised. So a stack's barriers are for the film's middle, between faces whose own can differ by 2 eV. An insulator that is grown on a sheet may meet it quite differently, and its screening of the sheet's gap isn't included.", "A stack has a gap if r²SCAN gives it over 0.3 eV at its one k-point. The others are averaged in, and the mean is unsound if they are the majority.", "By our own rule, a cell is partly crystallised if its cations' strongest Bragg peak is over half a perfect crystal's. Glassy ones have 0.15 to 0.4 of it, and some lie between.", "The hybrid's gaps of these glasses can miss those of real films by about 2 eV either way. Silica's is 9.9 eV against a measured 8.9 (Afanas'ev and Stesmans, 2000).", "The quick quench leaves defects in some films, such as molecules of water, or silicon with under four anions."], "against_photoemission": "This very pair wasn't compared. In the check's SiO₂ on monolayer MoS₂, the insulator's conduction edge over the channel's valence edge is 1.41 eV above one group's measured value. In the check's SiO₂ on multilayer MoS₂, the insulator's conduction edge over the channel's valence edge is 0.97 eV above one group's measured value. Nitrogen moves the valence edge, and this design may miss by another amount.", "this_stack": {"electron_barrier_ev": 3.011, "hole_barrier_ev": 2.297, "r2scan_gap_at_one_k_point_ev": 0.028}, "mean_of_all_stacks": {"electron_barrier_ev": 2.884, "hole_barrier_ev": 2.424, "percent_with_a_gap": 75.0}, "partly_crystallised": false, "strongest_bragg_peak_of_the_cations": 0.204, "closest_pair_across_without_hydrogen": {"atoms": "S–O", "angstrom": 2.97}, "hydrogens_on_no_anion": 0, "quench_ps": 13.8, "structure_from_learned_potential": {"lattice_angstrom": [[11.0, 0.0, 0.0], [-5.5, 9.526, 0.0], [0.0, 0.0, 26.383]], "sites_fractional": [["Mo", 0.1662, 0.6634, 0.0512], ["S", 0.8335, 0.3307, 0.9914], ["S", 0.8316, 0.3284, 0.1094], ["Mo", 0.3343, 0.9955, 0.0498], ["S", 0.9991, 0.6626, 0.9922], ["S", 0.9988, 0.6624, 0.1101], ["Mo", 0.1665, 0.1639, 0.0501], ["S", 0.8293, 0.8253, 0.9926], ["S", 0.8317, 0.8292, 0.11], ["Mo", 0.3327, 0.4964, 0.0508], ["S", 0.9991, 0.1643, 0.9919], ["S", 0.9996, 0.163, 0.1092], ["Mo", 0.4983, 0.8284, 0.0504], ["S", 0.167, 0.4987, 0.9922], ["S", 0.166, 0.4968, 0.1101], ["Mo", 0.4995, 0.3288, 0.0498], ["S", 0.1647, 0.9954, 0.9923], ["S", 0.1667, 0.9953, 0.1078], ["Mo", 0.6642, 0.6608, 0.0514], ["S", 0.3329, 0.3302, 0.9911], ["S", 0.3338, 0.3292, 0.109], ["Mo", 0.8318, 0.9949, 0.0504], ["S", 0.4994, 0.6619, 0.9918], ["S", 0.4983, 0.6631, 0.1101], ["Mo", 0.6654, 0.1624, 0.0498], ["S", 0.332, 0.8278, 0.9915], ["S", 0.3337, 0.8305, 0.1095], ["Mo", 0.8323, 0.4958, 0.0509], ["S", 0.4995, 0.1628, 0.9905], ["S", 0.4994, 0.1628, 0.1087], ["Mo", 0.997, 0.8269, 0.0508], ["S", 0.6663, 0.4966, 0.9918], ["S", 0.6647, 0.494, 0.1097], ["Mo", 1.0, 0.331, 0.0507], ["S", 0.6654, 0.9945, 0.9911], ["S", 0.6655, 0.9961, 0.1091], ["O", 0.2259, 0.1455, 0.6536], ["Si", 0.6141, 0.9771, 0.382], ["O", 0.51, 0.4619, 0.3502], ["O", 0.2882, 0.9698, 0.7011], ["Si", 0.0011, 0.4483, 0.5225], ["O", 0.4675, 0.8364, 0.4044], ["Si", 0.2941, 0.5889, 0.7685], ["N", 0.1422, 0.9106, 0.8775], ["O", 0.7139, 0.232, 0.6458], ["Si", 0.1554, 0.8515, 0.7345], ["O", 0.2637, 0.8598, 0.2422], ["O", 0.4608, 0.4401, 0.452], ["O", 0.7955, 0.6826, 0.5562], ["O", 0.2566, 0.4737, 0.3178], ["Si", 0.556, 0.8517, 0.731], ["Si", 0.3289, 0.1355, 0.6959], ["Si", 0.4185, 0.366, 0.3978], ["N", 0.9128, 0.3171, 0.5597], ["O", 0.343, 0.8346, 0.8661], ["Si", 0.1833, 0.7919, 0.8497], ["N", 0.6241, 0.0166, 0.8343], ["Si", 0.1866, 0.704, 0.2685], ["Si", 0.9044, 0.1299, 0.2867], ["Si", 0.4654, 0.5638, 0.485], ["O", 0.9385, 0.9774, 0.901], ["O", 0.9306, 0.8733, 0.3747], ["O", 0.7762, 0.7975, 0.6435], ["O", 0.394, 0.5107, 0.5404], ["Si", 0.3242, 0.5238, 0.2616], ["O", 0.5811, 0.932, 0.4899], ["Si", 0.8314, 0.0799, 0.7235], ["O", 0.913, 0.808, 0.8232], ["O", 0.5247, 0.1696, 0.3141], ["Si", 0.876, 0.3105, 0.3289], ["Si", 0.0401, 0.4638, 0.8453], ["Si", 0.0169, 0.9449, 0.8549], ["Si", 0.2287, 0.8957, 0.4347], ["Si", 0.0855, 0.1592, 0.6562], ["O", 0.2416, 0.7178, 0.3278], ["N", 0.5327, 0.9359, 0.3221], ["N", 0.3299, 0.9623, 0.3799], ["O", 0.2629, 0.3868, 0.2242], ["O", 0.784, 0.4679, 0.7001], ["O", 0.1943, 0.2119, 0.301], ["O", 0.2681, 0.5806, 0.6171], ["Si", 0.846, 0.3456, 0.6124], ["O", 0.5381, 0.9706, 0.699], ["O", 0.7859, 0.7046, 0.7311], ["O", 0.0701, 0.081, 0.8171], ["O", 0.0633, 0.6904, 0.7146], ["Si", 0.8713, 0.6038, 0.5796], ["O", 0.7741, 0.4413, 0.5921], ["Si", 0.6032, 0.5876, 0.3109], ["O", 0.056, 0.9206, 0.7392], ["O", 0.4944, 0.5886, 0.2678], ["O", 0.2113, 0.116, 0.2146], ["O", 0.5485, 0.0526, 0.2254], ["O", 0.6138, 0.1192, 0.3995], ["O", 0.4926, 0.2462, 0.6827], ["Si", 0.7816, 0.7193, 0.4985], ["O", 0.8035, 0.6048, 0.4632], ["Si", 0.8542, 0.5275, 0.283], ["O", 0.7422, 0.5869, 0.2895], ["Si", 0.9529, 0.6068, 0.4651], ["Si", 0.8141, 0.9484, 0.6206], ["O", 0.4881, 0.7113, 0.8672], ["Si", 0.1534, 0.4719, 0.6589], ["O", 0.8539, 0.9678, 0.2985], ["O", 0.8842, 0.3213, 0.8386], ["O", 0.2714, 0.1724, 0.7481], ["O", 0.5512, 0.725, 0.6965], ["N", 0.5416, 0.9989, 0.5947], ["O", 0.1319, 0.3199, 0.6432], ["O", 0.7981, 0.1872, 0.7564], ["Si", 0.4785, 0.1285, 0.3736], ["O", 0.3875, 0.6387, 0.4577], ["Si", 0.676, 0.6892, 0.6863], ["Si", 0.6124, 0.4064, 0.7008], ["Si", 0.3079, 0.5885, 0.5593], ["Si", 0.6184, 0.4065, 0.816], ["N", 0.0587, 0.7484, 0.4283], ["N", 0.0548, 0.621, 0.8662], ["O", 0.9834, 0.0448, 0.6138], ["Si", 0.5016, 0.5844, 0.8363], ["Si", 0.4832, 0.8463, 0.8372], ["Si", 0.7305, 0.1888, 0.8139], ["O", 0.9803, 0.6095, 0.5313], ["N", 0.9953, 0.2546, 0.336], ["O", 0.2513, 0.3138, 0.3913], ["N", 0.0079, 0.1261, 0.7177], ["O", 0.3066, 0.8437, 0.4738], ["Si", 0.0793, 0.0322, 0.5019], ["Si", 0.9433, 0.5736, 0.6787], ["Si", 0.7835, 0.6879, 0.7922], ["O", 0.7248, 0.9107, 0.5668], ["Si", 0.3739, 0.8482, 0.3529], ["O", 0.6336, 0.2656, 0.8201], ["O", 0.5978, 0.5253, 0.6683], ["O", 0.0197, 0.6479, 0.2668], ["O", 0.7551, 0.9716, 0.3889], ["N", 0.7776, 0.0459, 0.6606], ["O", 0.1705, 0.5305, 0.5238], ["O", 0.4184, 0.7549, 0.5415], ["Si", 0.428, 0.7997, 0.4734], ["O", 0.0015, 0.1734, 0.2361], ["O", 0.6265, 0.6892, 0.488], ["O", 0.2428, 0.5365, 0.7105], ["N", 0.9142, 0.8794, 0.4802], ["O", 0.9504, 0.6759, 0.6311], ["N", 0.7715, 0.1694, 0.2908], ["Si", 0.63, 0.0595, 0.6481], ["Si", 0.5915, 0.0843, 0.284], ["N", 0.4249, 0.7704, 0.7753], ["O", 0.5625, 0.404, 0.7583], ["Si", 0.1019, 0.0796, 0.7573], ["N", 0.8726, 0.4525, 0.3355], ["Si", 0.5826, 0.9185, 0.5534], ["Si", 0.8008, 0.8822, 0.3512], ["O", 0.6638, 0.7324, 0.343], ["O", 0.3682, 0.5111, 0.7967], ["O", 0.2616, 0.623, 0.2416], ["Si", 0.1693, 0.2218, 0.2404], ["O", 0.961, 0.4636, 0.4621], ["O", 0.7938, 0.421, 0.2345], ["N", 0.1627, 0.0054, 0.4475], ["O", 0.7223, 0.9295, 0.7507], ["N", 0.9898, 0.4579, 0.6541], ["O", 0.2005, 0.8291, 0.7897], ["O", 0.1413, 0.5277, 0.7956], ["O", 0.121, 0.4147, 0.8859], ["O", 0.779, 0.5454, 0.8123], ["Si", 0.9989, 0.8683, 0.428], ["O", 0.4511, 0.2394, 0.4017], ["Si", 0.173, 0.3153, 0.34], ["O", 0.6445, 0.692, 0.8062], ["N", 0.5279, 0.4515, 0.8583], ["H", 0.2146, 0.9122, 0.2413], ["H", 0.7653, 0.449, 0.2043], ["H", 0.4502, 0.9834, 0.2199], ["H", 0.1986, 0.0948, 0.1786], ["H", 0.8626, 0.9922, 0.8908], ["H", 0.9681, 0.6164, 0.8812], ["H", 0.1214, 0.3301, 0.877], ["H", 0.2274, 0.9922, 0.8935]]}, "structure_after_r2scan": {"lattice_angstrom": [[11.0, 0.0, 0.0], [-5.5, 9.526, 0.0], [0.0, 0.0, 26.383]], "sites_fractional": [["Mo", 0.2744, 0.6887, 0.0524], ["S", 0.9393, 0.3548, 0.9937], ["S", 0.9415, 0.3556, 0.1122], ["Mo", 0.4424, 0.022, 0.0528], ["S", 0.1072, 0.6886, 0.9936], ["S", 0.1076, 0.6875, 0.1122], ["Mo", 0.2742, 0.1893, 0.0526], ["S", 0.9407, 0.854, 0.9946], ["S", 0.9405, 0.855, 0.1126], ["Mo", 0.4406, 0.5218, 0.0526], ["S", 0.1067, 0.188, 0.9933], ["S", 0.1069, 0.1904, 0.1111], ["Mo", 0.6071, 0.8547, 0.0531], ["S", 0.2747, 0.5225, 0.9929], ["S", 0.2741, 0.5225, 0.1115], ["Mo", 0.6065, 0.3543, 0.0526], ["S", 0.2746, 0.0213, 0.9942], ["S", 0.2754, 0.0217, 0.1114], ["Mo", 0.7736, 0.6884, 0.0534], ["S", 0.4402, 0.355, 0.9933], ["S", 0.4404, 0.3552, 0.112], ["Mo", 0.9403, 0.0213, 0.053], ["S", 0.608, 0.6889, 0.9936], ["S", 0.6063, 0.6877, 0.1123], ["Mo", 0.7739, 0.1889, 0.0533], ["S", 0.4419, 0.8555, 0.9934], ["S", 0.4404, 0.8544, 0.1121], ["Mo", 0.9409, 0.5216, 0.0529], ["S", 0.6079, 0.1884, 0.9934], ["S", 0.6075, 0.1892, 0.1121], ["Mo", 0.1067, 0.854, 0.0533], ["S", 0.7739, 0.5222, 0.9937], ["S", 0.7732, 0.5206, 0.1119], ["Mo", 0.1075, 0.3563, 0.0522], ["S", 0.7734, 0.0221, 0.9943], ["S", 0.7738, 0.0216, 0.1124], ["O", 0.1972, 0.145, 0.6541], ["Si", 0.5901, 0.9667, 0.3807], ["O", 0.4851, 0.4494, 0.35], ["O", 0.2579, 0.9673, 0.7011], ["Si", 0.9758, 0.4434, 0.5224], ["O", 0.4437, 0.8249, 0.4031], ["Si", 0.2629, 0.5885, 0.7679], ["N", 0.1077, 0.9105, 0.8797], ["O", 0.6877, 0.2275, 0.6449], ["Si", 0.1239, 0.8504, 0.7346], ["O", 0.2397, 0.8429, 0.2417], ["O", 0.4347, 0.4296, 0.4515], ["O", 0.7708, 0.6781, 0.5547], ["O", 0.2323, 0.4562, 0.3166], ["Si", 0.5245, 0.8508, 0.73], ["Si", 0.2989, 0.1331, 0.6963], ["Si", 0.3933, 0.3537, 0.3974], ["N", 0.8851, 0.3115, 0.5595], ["O", 0.3155, 0.8415, 0.8659], ["Si", 0.1534, 0.7972, 0.8504], ["N", 0.5953, 0.0174, 0.8328], ["Si", 0.1614, 0.6866, 0.2678], ["Si", 0.8794, 0.1157, 0.2848], ["Si", 0.4391, 0.5536, 0.4843], ["O", 0.893, 0.9673, 0.8992], ["O", 0.9057, 0.8623, 0.3731], ["O", 0.748, 0.7924, 0.6427], ["O", 0.3691, 0.504, 0.5402], ["Si", 0.3004, 0.5066, 0.2606], ["O", 0.5559, 0.9236, 0.4883], ["Si", 0.8025, 0.0798, 0.7234], ["O", 0.8878, 0.8079, 0.8211], ["O", 0.5014, 0.1589, 0.3127], ["Si", 0.8532, 0.2981, 0.327], ["Si", 0.0112, 0.4672, 0.8456], ["Si", 0.9829, 0.943, 0.8555], ["Si", 0.2042, 0.8863, 0.4328], ["Si", 0.0565, 0.1576, 0.6564], ["O", 0.2188, 0.7039, 0.327], ["N", 0.5092, 0.9256, 0.321], ["N", 0.3054, 0.9509, 0.3779], ["O", 0.2428, 0.3684, 0.2239], ["O", 0.7541, 0.4654, 0.6992], ["O", 0.1671, 0.1933, 0.3006], ["O", 0.2417, 0.5763, 0.6162], ["Si", 0.82, 0.343, 0.6117], ["O", 0.5066, 0.9681, 0.6969], ["O", 0.7547, 0.7015, 0.7309], ["O", 0.0387, 0.0793, 0.8173], ["O", 0.0318, 0.6883, 0.7155], ["Si", 0.8462, 0.6002, 0.5788], ["O", 0.7477, 0.4381, 0.5918], ["Si", 0.579, 0.5749, 0.3106], ["O", 0.0252, 0.9205, 0.7378], ["O", 0.4708, 0.5749, 0.2671], ["O", 0.1836, 0.0931, 0.2154], ["O", 0.5227, 0.04, 0.2241], ["O", 0.5896, 0.1084, 0.3981], ["O", 0.4631, 0.2427, 0.6826], ["Si", 0.7554, 0.7098, 0.4964], ["O", 0.7762, 0.5934, 0.4621], ["Si", 0.8285, 0.5128, 0.2833], ["O", 0.719, 0.5753, 0.2902], ["Si", 0.9262, 0.597, 0.4635], ["Si", 0.7867, 0.9436, 0.62], ["O", 0.4561, 0.7119, 0.8661], ["Si", 0.1256, 0.4703, 0.6582], ["O", 0.827, 0.9532, 0.2966], ["O", 0.8556, 0.3225, 0.8382], ["O", 0.2419, 0.1703, 0.7486], ["O", 0.5248, 0.7254, 0.6964], ["N", 0.5169, 0.9958, 0.5923], ["O", 0.1015, 0.3173, 0.6429], ["O", 0.7691, 0.1891, 0.7552], ["Si", 0.4544, 0.1176, 0.3721], ["O", 0.3607, 0.628, 0.4569], ["Si", 0.6466, 0.686, 0.6856], ["Si", 0.5826, 0.404, 0.6997], ["Si", 0.2829, 0.582, 0.5586], ["Si", 0.5877, 0.4053, 0.8142], ["N", 0.0334, 0.7377, 0.4271], ["N", 0.0259, 0.6248, 0.8652], ["O", 0.9553, 0.0432, 0.6137], ["Si", 0.4718, 0.5873, 0.835], ["Si", 0.4495, 0.8447, 0.8361], ["Si", 0.7044, 0.1935, 0.8123], ["O", 0.9542, 0.6021, 0.5305], ["N", 0.9699, 0.2393, 0.3348], ["O", 0.2256, 0.2987, 0.3908], ["N", 0.9781, 0.1254, 0.7177], ["O", 0.2819, 0.8337, 0.4718], ["Si", 0.0549, 0.0118, 0.5028], ["Si", 0.9147, 0.5715, 0.6786], ["Si", 0.7551, 0.6881, 0.792], ["O", 0.6983, 0.9056, 0.5662], ["Si", 0.3502, 0.8367, 0.3512], ["O", 0.6041, 0.2653, 0.8187], ["O", 0.5673, 0.5224, 0.6672], ["O", 0.9946, 0.6306, 0.2667], ["O", 0.7311, 0.9609, 0.3875], ["N", 0.746, 0.038, 0.6607], ["O", 0.1453, 0.5236, 0.5232], ["O", 0.394, 0.7485, 0.5408], ["Si", 0.4033, 0.7901, 0.4713], ["O", 0.9787, 0.1592, 0.2348], ["O", 0.6001, 0.68, 0.4865], ["O", 0.2141, 0.5376, 0.7098], ["N", 0.889, 0.869, 0.4784], ["O", 0.9239, 0.6737, 0.6304], ["N", 0.7479, 0.1575, 0.2888], ["Si", 0.601, 0.0557, 0.6468], ["Si", 0.5678, 0.0732, 0.2824], ["N", 0.3936, 0.7703, 0.7744], ["O", 0.5323, 0.4043, 0.7571], ["Si", 0.0717, 0.0783, 0.7576], ["N", 0.8434, 0.436, 0.3361], ["Si", 0.5559, 0.9106, 0.5515], ["Si", 0.7749, 0.87, 0.3498], ["O", 0.6375, 0.7199, 0.3426], ["O", 0.3395, 0.5119, 0.7955], ["O", 0.2351, 0.6038, 0.241], ["Si", 0.1455, 0.2037, 0.2397], ["O", 0.9355, 0.4545, 0.4618], ["O", 0.7663, 0.4052, 0.2352], ["N", 0.1382, 0.9948, 0.447], ["O", 0.6892, 0.9324, 0.7524], ["N", 0.9623, 0.4566, 0.6539], ["O", 0.1703, 0.8341, 0.7904], ["O", 0.1109, 0.5273, 0.7953], ["O", 0.092, 0.4227, 0.8876], ["O", 0.7465, 0.544, 0.8129], ["Si", 0.9747, 0.8585, 0.4264], ["O", 0.4268, 0.2275, 0.4012], ["Si", 0.1473, 0.2985, 0.3392], ["O", 0.618, 0.695, 0.8071], ["N", 0.4983, 0.4533, 0.8564], ["H", 0.1873, 0.8917, 0.2384], ["H", 0.7529, 0.4384, 0.2031], ["H", 0.4256, 0.9677, 0.2186], ["H", 0.2121, 0.0962, 0.1805], ["H", 0.8233, 0.9895, 0.8874], ["H", 0.9488, 0.6216, 0.8874], ["H", 0.0892, 0.3351, 0.8807], ["H", 0.1836, 0.9837, 0.9023]]}, "definitions": "The barrier for holes is the channel's valence edge less the insulator's, and that for electrons is the insulator's conduction edge less the channel's. By our own rule, the glass's valence edge passes over one filled level for every 20 anions, which in oxides usually puts it 0.2 to 0.7 eV under the highest, and with nitrogen can put it further. Its conduction edge passes over up to as many empty levels that are spread over fewer than ten atoms.", "run_times": ["r²SCAN and HSE06 on the channel in our DFT code, 2 runs (3 to 12 atoms): 8 to 30 s each on 16 vCPUs (AMD EPYC, Intel Xeon).", "melt, quench and vibrations of the glass with PET-MAD, 6 runs (121 atoms): 1,526 to 1,768 s each on 4 vCPUs (Intel Xeon).", "r²SCAN relaxation of the glass in our DFT code, 6 runs (121 atoms): 119 to 493 s each on 16 vCPUs (AMD EPYC, Intel Xeon).", "levels of the glass in our DFT code, once with HSE06 and twice with dielectric-dependent PBE0, 6 runs (121 atoms): 172 to 542 s each on 16 vCPUs (AMD EPYC, Intel Xeon).", "melt and quench of the film with PET-MAD, 16 runs (144 atoms): 1,155 to 2,619 s each on 4 vCPUs (AMD EPYC, Intel Xeon).", "relaxation of the sheet on the film with PET-MAD and D3, 16 runs (180 atoms): 398 to 888 s each on 4 vCPUs (AMD EPYC).", "r²SCAN+rVV10 relaxation of the stack in our DFT code, 16 runs (180 atoms): 59 to 148 s each on 16 vCPUs (AMD EPYC, Intel Xeon)."]}